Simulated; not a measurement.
{"formula": "KLiSe", "space_group": "P4/nmm", "property": "dielectric response", "method": {"name": "r²SCAN perturbation theory, at 0 K", "program": "dft", "known_error": "In our tests against measurements, in r²SCAN, electronic permittivities of main-group and closed-shell compounds were typically 4% too high (65 crystals), and static ones under 20 were 4% off (85, mostly measured at room temperature)."}, "notes": ["The indices and the reflectance, at normal incidence, hold well below the gap and above the vibrations, and the polarisability is by Clausius and Mossotti's relation. A single permittivity is a mean over directions, and the single index and the reflectance follow from the mean electronic permittivity. The principal indices are listed lowest first, and the birefringence is their spread.", "Tensors have x along a and y in the plane of a and b, and a Born tensor is that of the atom at its site's listed position, with a row for each direction of the field.", "The listed frequencies are harmonic, at Γ and transverse, with each degenerate set given once. Stability away from Γ wasn't calculated.", "The remaining notes are on the crystal's structure and ground state.", "The gap in r²SCAN is typically 20 to 30% too narrow, by our tests."], "caution": "The crystal's structure or ground state is in some doubt; see the notes after the results.", "values": {"static_permittivity": 7.84, "electronic_permittivity": 3.71, "ionic_permittivity": 4.13, "refractive_index": 1.93, "principal_refractive_indices": [1.898, 1.939, 1.939], "birefringence": 0.041, "reflectance_below_the_gap": 0.1, "electronic_polarisability_Å3_per_formula_unit": 8.28, "static_permittivity_tensor": [[7.85, 0, 0], [0, 7.85, 0], [0, 0, 7.81]], "electronic_permittivity_tensor": [[3.76, 0, 0], [0, 3.76, 0], [0, 0, 3.6]], "born_charges_e": [{"site": "K", "mean": 1.09, "tensor": [[1.04, 0, 0], [0, 1.04, 0], [0, 0, 1.18]]}, {"site": "Li", "mean": 0.9, "tensor": [[1.03, 0, 0], [0, 1.03, 0], [0, 0, 0.64]]}, {"site": "Se", "mean": -1.99, "tensor": [[-2.07, 0, 0], [0, -2.07, 0], [0, 0, -1.82]]}], "infrared_active_frequencies_cm-1": [116, 120, 271, 372], "permittivity_that_each_adds": [1.31, 1.62, 1.11, 0.1], "other_optical_frequencies_cm-1": [92, 119, 130, 135, 298, 321], "highest_polar_longitudinal_frequency_cm-1": 388}, "structure": {"origin_choice": 2, "cell": {"a": 4.498, "c": 7.227}, "sites": [["K", "2c", 0.25, 0.25, 0.3387], ["Li", "2a", 0.75, 0.25, 0], ["Se", "2c", 0.25, 0.25, 0.8076]], "relaxed_in": "r²SCAN", "starting_structure": "a measured one from the Crystallography Open Database"}, "ground_state": {"method": "r²SCAN", "program": "dft", "energy_above_hull_meV_per_atom": 0, "magnetic_order": "none"}, "notes_on_the_results": {"notes": ["Of the 4.13 that the ions add to the mean permittivity, 1.62 comes from the vibration at 120 cm⁻¹ (kinetic energy 68% K and 31% Se), 1.31 from that at 116 cm⁻¹ (66% K and 34% Se) and 1.11 from that at 271 cm⁻¹ (93% Li). The polar vibrations' mean frequency, weighted by what each adds and taken over inverse squares, is 136 cm⁻¹.", "The lowest optical vibration's kinetic energy is 52% Se and 48% K, and the highest one's 94% Li.", "The structure's symmetry forbids piezoelectricity.", "The remaining notes are on the crystal's structure and ground state.", "Learned potentials relaxed some other structures of this formula and put them higher, and DFT didn't calculate them, so one may still be lower."]}, "run_times": {"this_property": ["r²SCAN DFPT Γ-point phonons, permittivity and Born charges with their ground state (6 atoms, 64 k-points, further k-points of its own for the field's response): 31 s on 4 vCPUs (AMD EPYC)."]}}